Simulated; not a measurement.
{"title": "SiH₂I₂(g) → SiH₂I* + I*, at two bonded surface atoms (bare Si and bare Si) on otherwise H-covered Si(110)", "sort": "dissociative adsorption", "process": "epitaxy on Si from the vapour, or its doping, pretreatment or contamination", "equation": "SiH₂I₂(g) → SiH₂I* + I*", "surface": "H-covered Si(110): unreconstructed. Each dangling bond bears H, except at the reacting site. The site is two bonded surface atoms (Si and Si), which are bare. What it costs to uncover a site isn't counted. In the equation, * marks a group on the surface.", "molecules": ["diiodosilane"], "series": [{"series": "dissociative adsorption, as the reaction changes (crystal: Si; face: (110); cover of the other sites: H; at two bonded surface atoms (bare Si and bare Si))", "what_changes": "the reaction", "here": "SiH₂I₂(g) → SiH₂I* + I*"}, {"series": "dissociative adsorption, as the face changes (reaction: SiH₂I₂(g) → SiH₂I* + I*; crystal: Si; cover of the other sites: H)", "what_changes": "the face", "here": "(110), at two bonded surface atoms (bare Si and bare Si)"}, {"series": "dissociative adsorption, as the crystal changes (reaction: SiH₂I₂(g) → SiH₂I* + I*; face: (110); cover of the other sites: H; site: two bonded surface atoms)", "what_changes": "the crystal", "here": "Si, at two bonded surface atoms (bare Si and bare Si)"}], "method": {"slab": "The slab has 5 atomic layers, and was built at the bulk's r²SCAN+rVV10 lattice constants. Its lowest layer is held, as is the underside's ending of H. The top's reconstruction and cover were chosen, and weren't tested against others. For this record DFT relaxed all but the 24 held atoms of the slab's 82 (Si₆₀H₂₂), in a periodic cell of 11.53 by 10.87 Å at 90° (1.25 nm²) that is 27.5 Å high.", "dft": "Plane-wave PAW DFT in our DFT code, with a cutoff of 510 eV (around which the plane waves fade out), a 2×2 mesh of k-points shifted from Γ by 0.5 and 0.5 of a step, Gaussian smearing of 0.02 eV and a dipole correction. Each gas is one molecule in a box, at the same cutoff. Structures were converged on r²SCAN+rVV10's own forces, to 0.03 eV/Å unless a doubt says otherwise, by our optimiser, in which a learned potential only chooses the next point. Each energy is then a single point with a search for lower electronic states, magnetic ones included. The values in HSE06-D3(BJ), rev-vdW-DF2 and RPBE are such single points on r²SCAN+rVV10's structures, and not those methods' own minima or saddles. RPBE has no dispersion term, so can put a state that dispersion binds, as it does a large adsorbed molecule, far too high.", "search": "Paths were searched with the potential PET-MAD (PET-MAD-S 1.6, learned from r²SCAN without spin), with D3(BJ) added. From 2 choices of reacting atoms it relaxed 100 poses with the bonds half made, tried to climb from 7 of them to saddles, and drove the bonds from 10 other starts, and found 5 paths, repeats included. One of the lowest paths was then tried in DFT. A lower path, or another reaction altogether, may exist. Any barrier between the gas and the path's start wasn't searched for in DFT.", "clusters": "A value “on a cluster” is the slab's in HSE06-D3(BJ), plus the named method's less HSE06-D3(BJ)'s on H14I2Si7, which is cut from each structure around the reacting atoms, with H on its 10 cut bonds. A gas is its own cluster. Those runs are our DFT code's, all-electron and scalar-relativistic, with the functionals in x2c-TZVPPall with added diffuse functions, and with no counterpoise correction. CCSD(T) is on restricted Hartree–Fock orbitals, with a frozen core and frozen natural orbitals, in x2c-TZVPPall, and MP2 adds the step to x2c-QZVPPall with diffuse functions, without extrapolating. Whatever the cluster leaves out, such as most of a molecule's binding by dispersion, stays the hybrid's. As a test of the cut, the change from r²SCAN+rVV10 to HSE06-D3(BJ) in the reaction energy differs by 0.15 eV between cluster and slab, or 6% of that value.", "zero_point_terms": "They are harmonic, from the vibrations of 13 atoms at and around the reacting bonds, with all the others held. Each is for r²SCAN+rVV10's own states, and needn't suit a method whose value is between others.", "warnings": "The optimiser's points go through the program's interface for dynamics, which can warn of a trajectory's energy whenever the search jumps to an unrelated structure. A real change of electronic state at a given structure shows against its single point, and is then listed as a doubt."}, "known_errors": ["This sort of step missed our check against measurements. Against 3 measured activation energies of hydrides' and HCl's sticking on Si(001) and Ge(001), with zero-point terms added and the lowest of our mechanisms for each, r²SCAN+rVV10 was off by 0.33 eV on average (98% of their mean size), and too low in each. On the same structures the error was 0.26 eV (77%) in HSE06-D3(BJ), 0.21 eV (62%) in rev-vdW-DF2, 0.19 eV (57%) in RPBE. An apparent activation energy of sticking is only a rough measure of the saddle's energy from the gas.", "In 94 random steps of this kind, a second search with two to four times the tries found a path more than 0.1 eV lower, or one with no barrier, in 6, where barriers averaged 1.0 eV. Six slower ones hadn't ended, and neither search can find a mechanism that wasn't among its routes.", "On our structures, mostly of non-metals, VASP's single points repeated 133 of r²SCAN+rVV10's barriers to 0.008 eV on average (1% of their mean size), and 159 reaction energies to 0.012 eV (1%). A finer k-mesh moved such values by under 0.01 eV on average (under 1%), and by 0.17 eV at most.", "Energies are electronic ones, extrapolated to no smearing, with no zero-point, thermal or entropy terms and no spin–orbit coupling. They hold for this slab and coverage, and the slab's size wasn't varied for this case."], "reacting_bonds": {"site_and_mechanism": "SiH₂I goes to a surface Si atom and I to the other", "bonds_to_form": ["Si83–Si2", "I84–Si5"], "bonds_to_break": ["Si83–I84"]}, "outcome": "No barrier was found along this path. DFT followed it downhill to the reacted state. It starts 0.35 eV below the reactants apart, with the gas's nearest atom 3.3 Å from one of the surface's. That took a rough scan of the bonds' lengths out of a shallow minimum, which rose by no more than 0.01 eV. The gas can also stay whole, as the adsorbed complex, and the barrier from that is unknown.", "values": [{"quantity": "barrier from the path's start to its end", "definition": "No saddle was found, in r²SCAN+rVV10. The other methods didn't test that.", "eV": {"r²SCAN+rVV10": 0.0}}, {"quantity": "adsorption energy", "definition": "The energy of the adsorbed complex less that of the reactants apart. It's negative where the gas binds, before it reacts. Only places near the reacting sites were searched.", "eV": {"r²SCAN+rVV10": -0.67, "CCSD(T) on a cluster": -0.72, "HSE06-D3(BJ)": -0.93, "rev-vdW-DF2": -0.63, "RPBE": 0.1, "ωB97M-V on a cluster": -0.78}, "agreement": "The slab's 3 methods with dispersion agree on the sign, and span 0.30 eV, or 45% of r²SCAN+rVV10's value. RPBE, without dispersion, has the opposite sign to r²SCAN+rVV10.", "zero_point_term_to_add_eV": {"r²SCAN+rVV10": 0.01}}, {"quantity": "reaction energy", "definition": "The energy of the path's end less that of the reactants apart. It's negative where the step releases energy. The product is the minimum in which this path ends, and may not be the lowest.", "eV": {"r²SCAN+rVV10": -2.7, "CCSD(T) on a cluster": -2.9, "HSE06-D3(BJ)": -3.02, "rev-vdW-DF2": -2.49, "RPBE": -1.47, "ωB97M-V on a cluster": -2.9}, "agreement": "The slab's 3 methods with dispersion agree on the sign, and span 0.53 eV, or 20% of r²SCAN+rVV10's value. RPBE, without dispersion, has the same sign as r²SCAN+rVV10.", "zero_point_term_to_add_eV": {"r²SCAN+rVV10": 0.04}}], "states": {"about": "All of these are r²SCAN+rVV10's, unless a key names another method. An atom's number is its place in the cell, and a bonded neighbour is any atom within about 1.3 times the sum of the covalent radii, which at a saddle can be a mere contact. Energies count from the surface before the step, with any arriving gas far away. Stiff vibrations are the harmonic ones above 1300 cm⁻¹, of the atoms around the reacting bonds alone. Bader's charges are left out where their basins were doubtful, and on a slab with covalent bonds between like atoms, where their signs can mislead. Löwdin's are on another scale, and are too positive by the electrons that their orbitals miss, as their mean shows. A slab's gap and edges are those of the whole thin slab at its k-points, surface states and underside included, so they aren't the material's own. Those points omit Γ, so they can overstate even the slab's gap, and serve only to compare states. Where a molecule has no bound empty level, its LUMO is a state of its box. The dipole is the whole cell's, and is positive where its positive end is on top.", "in_order": [{"state": "the surface before the step", "is": "a minimum", "stiff_vibrations_per_cm": [2136, 2160], "bonded_neighbours_Å": {"Si2": "Si5 2.28, Si4 2.37, Si14 2.41", "Si5": "Si2 2.28, Si17 2.32, Si3 2.34"}, "loewdin_charges_e": {"Si2": -0.14, "Si5": 0.22, "mean of all atoms": 0.04}, "gap_eV": {"r²SCAN+rVV10": 1.0, "HSE06-D3(BJ)": 1.41}, "band_edges_from_the_vacuum_eV": {"r²SCAN+rVV10": {"highest_filled": -5.14, "lowest_empty": -4.15}, "HSE06-D3(BJ)": {"highest_filled": -5.35, "lowest_empty": -3.94}}, "dipole_e_Å": -0.07}, {"state": "the arriving gas", "is": "a molecule of SiH₂I₂", "lengths_Å": {"Si83–I84": 2.44}, "stiff_vibrations_per_cm": [2246, 2263], "bonded_neighbours_Å": {"Si83": "H86 1.48, H87 1.48, I84 2.44, I85 2.44", "I84": "Si83 2.44"}, "loewdin_charges_e": {"Si83": 0.59, "I84": -0.1, "mean of all atoms": 0.06}, "homo_lumo_gap_eV": {"r²SCAN+rVV10": 4.9, "HSE06-D3(BJ)": 5.47}}, {"state": "the adsorbed complex", "is": "a minimum off the path, the lowest that was found with the gas whole, which may lie at another site", "energy_eV": -0.67, "lengths_Å": {"Si83–I84": 2.52, "I84–Si2": 2.78, "Si83–Si5": 3.3}, "stiff_vibrations_per_cm": [2114, 2140, 2270, 2312], "bonded_neighbours_Å": {"Si2": "Si5 2.32, Si14 2.34, Si4 2.35, I84 2.78", "Si5": "Si2 2.32, Si3 2.37, Si17 2.37", "Si83": "H86 1.47, H87 1.47, I85 2.46, I84 2.52", "I84": "Si83 2.52, Si2 2.78"}, "loewdin_charges_e": {"Si2": 0.18, "Si5": -0.24, "Si83": 0.57, "I84": 0.16, "mean of all atoms": 0.04}, "gap_eV": {"r²SCAN+rVV10": 1.52, "HSE06-D3(BJ)": 1.95}, "dipole_e_Å": 0.16, "other_bonds_since_the_reactants": "Si2–I84 formed"}, {"state": "the path's start", "is": "no minimum, but the point from which DFT's free relaxation began, as the potential's search placed it", "energy_eV": -0.35, "lengths_Å": {"Si83–Si2": 4.37, "I84–Si5": 3.94, "Si83–I84": 2.45}}, {"state": "the path's end", "is": "a minimum", "energy_eV": -2.7, "lengths_Å": {"Si83–Si2": 2.37, "I84–Si5": 2.49, "Si83–I84": 3.99}, "stiff_vibrations_per_cm": [2158, 2170, 2215, 2249], "bonded_neighbours_Å": {"Si2": "Si5 2.34, Si4 2.35, Si14 2.36, Si83 2.37", "Si5": "Si3 2.34, Si2 2.34, Si17 2.35, I84 2.49", "Si83": "H86 1.48, H87 1.48, Si2 2.37, I85 2.46", "I84": "Si5 2.49"}, "loewdin_charges_e": {"Si2": -0.01, "Si5": 0.18, "Si83": 0.43, "I84": -0.1, "mean of all atoms": 0.04}, "gap_eV": {"r²SCAN+rVV10": 2.04, "HSE06-D3(BJ)": 2.48}, "dipole_e_Å": -0.22}]}, "structures": {"about": "Positions in Å of the reacting groups and the atoms that hold them, with the vacuum along +z. The slab is periodic in its plane, so two bonded atoms may be printed a cell apart. The minima and saddles are r²SCAN+rVV10's.", "the path's start": "Si2 3.75 1.15 15.22; Si3 7.64 1.34 14.84; Si4 1.96 2.67 14.88; Si5 5.56 2.35 14.51; Si14 3.89 0.06 13.06; Si17 5.73 4.11 12.98; Si83 5.10 1.56 19.36; I84 6.03 3.53 18.24; I85 5.79 1.48 21.69; H86 3.63 1.65 19.31; H87 5.61 0.35 18.67", "the path's end": "Si2 3.83 1.33 14.91; Si3 7.71 1.34 14.86; Si4 1.93 2.71 14.89; Si5 5.77 2.65 14.84; Si14 3.84 -0.02 12.98; Si17 5.76 4.11 13.00; Si83 4.02 0.23 16.99; I84 5.79 3.81 17.05; I85 2.47 1.26 18.60; H86 3.67 -1.20 16.97; H87 5.39 0.38 17.53"}, "run_times": ["relaxations with the learned potential PET-MAD and D3(BJ) (82 atoms): 29 s on 8 vCPUs (AMD EPYC).", "search for the step's paths with the learned potential PET-MAD and D3(BJ) (87 atoms): 1,844 s on 16 vCPUs (AMD EPYC).", "r²SCAN+rVV10 relaxation in our DFT code, with the learned potential PET-MAD choosing the steps, 4 runs (82 to 87 atoms): 39 to 135 s each on 16 vCPUs (AMD EPYC, Intel Xeon 6975P-C).", "r²SCAN+rVV10 single point in our DFT code, with a search for lower electronic states, 6 runs (82 to 87 atoms): 79 to 175 s each on 16 vCPUs (AMD EPYC, Intel Xeon, Intel Xeon 6975P-C).", "r²SCAN+rVV10 relaxation of a molecule in our DFT code, with the learned potential PET-MAD choosing the steps (5 atoms): 22 s on 8 vCPUs (AMD EPYC).", "r²SCAN+rVV10 single point of a molecule in our DFT code, with a search for lower electronic states (5 atoms): 25 s on 8 vCPUs (AMD EPYC).", "r²SCAN+rVV10 search for saddles and their ends in our DFT code, with the learned potential PET-MAD choosing the steps (87 atoms): 916 s on 16 vCPUs (Intel Xeon).", "rev-vdW-DF2 single point of a molecule in our DFT code, with a search for lower electronic states (5 atoms): 13 s on 8 vCPUs (AMD EPYC).", "RPBE single point of a molecule in our DFT code, with a search for lower electronic states (5 atoms): 8 s on 8 vCPUs (AMD EPYC).", "HSE06-D3(BJ) single point of a molecule in our DFT code, with a search for lower electronic states (5 atoms): 17 s on 8 vCPUs (AMD EPYC).", "rev-vdW-DF2 single point in our DFT code, with a search for lower electronic states (82 atoms): 45 s on 16 vCPUs (AMD EPYC).", "RPBE single point in our DFT code, with a search for lower electronic states (82 atoms): 38 s on 16 vCPUs (AMD EPYC).", "HSE06-D3(BJ) single point in our DFT code, with a search for lower electronic states (82 atoms): 13 s on one H200.", "rev-vdW-DF2 single points on 2 structures in our DFT code, with a search for lower electronic states (87 atoms): 175 s on 16 vCPUs (Intel Xeon).", "RPBE single points on 2 structures in our DFT code, with a search for lower electronic states (87 atoms): 138 s on 16 vCPUs (Intel Xeon).", "HSE06-D3(BJ) single points on 2 structures in our DFT code, with a search for lower electronic states (87 atoms): 1,046 s on 16 vCPUs (Intel Xeon).", "r²SCAN+rVV10 force constants by finite differences in our DFT code, 3 runs (82 to 87 atoms): 237 to 615 s each on 16 vCPUs (AMD EPYC).", "r²SCAN+rVV10 force constants by finite differences in our DFT code (5 atoms): 101 s on 8 vCPUs (AMD EPYC).", "single points of a molecule or a capped cluster in HSE06-D3(BJ), ωB97M-V, r²SCAN+rVV10, in a triple-zeta basis, in our DFT code, 4 runs (5 to 23 atoms): 6 to 48 s each on 8 vCPUs (AMD EPYC, Intel Xeon).", "CCSD(T) of a molecule or a capped cluster in a triple-zeta basis, with MP2 in a quadruple-zeta one, in our DFT code (18 atoms): 57 s on 16 vCPUs (AMD EPYC).", "CCSD(T) of a molecule or a capped cluster in a triple-zeta basis, with MP2 in a quadruple-zeta one, in our DFT code (5 atoms): 27 s on 8 vCPUs (Intel Xeon).", "CCSD(T) of a molecule or a capped cluster in a triple-zeta basis, with MP2 in a quadruple-zeta one, in our DFT code, 2 runs (23 atoms): 144 to 248 s each on 32 vCPUs (AMD EPYC 9755)."]}